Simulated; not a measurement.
{"formula": "Hf2Ni21B6", "space_group": "Fm-3m", "property": "optical response and colour of a metal", "method": {"name": "r²SCAN", "program": "dft", "known_error": "In our tests on 21 metals, its reflectance near 633 nm missed the measured one by 4 percentage points in the median, but by 19 to 28 in copper, TiN and AuAl₂, and in an earlier test by 38 in VN."}, "notes": ["The spectrum is that of independent particles, without local fields or spin–orbit coupling. The free electrons' damping isn't calculated, but taken as 0.1 eV. The transitions between bands are smeared by 0.1 eV, and their lifetimes, which would smooth peaks and dips, are left out.", "A reflectance is a flat surface's at normal incidence, and the colour is that of its mirror reflection in daylight. They and ε are means over polarisations. The film is free-standing and has that mean ε, and the sunlight is AM1.5G. The sphere is far smaller than the wavelength, and a value for a range is a mean over photon energy.", "The lowest plasmon is taken as the first energy at which ε₁ rises through zero with an ε₂ under 2, or under 5 if that zero is sharp. The strongest peak of energy loss can lie far higher. Over 8 eV ε₁ often grazes zero, so the plasmon can be many eV wide, and another zero could have counted. Its energy hasn't been tested against measurement."], "values": {"unscreened_plasma_energy_of_free_electrons_eV": 3.09, "lowest_plasmon_eV": 9.7, "interband_onset_eV": null, "reflectance_percent": {"450 nm": 50, "550 nm": 53, "633 nm": 55, "650 nm": 55}, "permittivity_at_633_nm": {"ε1": -0.79, "ε2": 20}, "interband_ε2": {"0.5 eV": 89, "0.75 eV": 75, "1 eV": 41, "1.25 eV": 24, "1.5 eV": 25, "2 eV": 20, "3 eV": 13, "5 eV": 9.2}, "plasmonic_quality_−ε1/ε2_at_633_nm": 0.04, "colour_CIELAB": {"L*": 78, "a*": 0, "b*": 3, "C*": 3}, "sunlight_absorbed_by_an_opaque_piece_percent": 41, "daylight_through_a_10_nm_film_percent": 24, "absorption_of_a_small_sphere_in_water_um2_per_um3": {"400 to 700 nm": 16, "700 to 1350 nm": 5.4}, "mean_interband_ε2_from_800_to_2500_nm": 47}, "structure": {"cell": {"a": 10.479}, "sites": [["Hf", "8c", 0.25, 0.25, 0.25], ["Ni", "4a", 0, 0, 0], ["Ni", "32f", 0.3858, 0.3858, 0.3858], ["Ni", "48h", 0, 0.1696, 0.1696], ["B", "24e", 0.2689, 0, 0]], "relaxed_in": "r²SCAN", "starting_structure": "a calculated one from the Materials Project"}, "ground_state": {"method": "r²SCAN", "program": "dft", "energy_above_hull_meV_per_atom": 0, "magnetic_order": "none"}, "notes_on_the_results": {"notes": ["The mean ε₁ first rises through zero at 3.11 eV, but with an ε₂ of 12 that is too damped to count as a plasmon. The lowest zero that is sharp, or has little loss, is the plasmon at 9.70 eV.", "Up to 8 eV, the mean ε₂ of the transitions between bands has a local peak of 9.1 at 6.5 eV. It is already over 1 at 0.3 eV, the lowest energy that is looked at, so no onset is given. A clear window, in which it stays under 1 just above the plasmon, is looked for only where the plasmon lies under 5 eV.", "The absorption of a small sphere of it in water has no strong, clear peak between 0.5 and 5 eV, but rises to 50 μm² per μm³ by 5 eV. The sphere's plasmon needs ε₁ near −3.5 and a small ε₂."]}, "run_times": {"this_property": ["r²SCAN single point with independent-particle optics (29 atoms, 6×6×6 k-mesh, 213 empty bands): 15 min on 16 vCPUs (AMD EPYC)."]}}